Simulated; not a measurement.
{"formula": "RbCON4H", "space_group": "P-1", "property": "infrared spectrum", "method": {"name": "r²SCAN, from the harmonic vibrations at Γ and the Born charges", "program": "dft", "known_error": "In our tests of r²SCAN on 200 measured infrared and Raman lines of 41 crystals, half of the frequencies were within 1.6% and nine in ten within 7%, soft ones worst, but no intensity was compared with a measurement."}, "notes": ["By symmetry, the optical modes are 24Ag, seen in Raman spectra alone; and 21Au, seen in infrared spectra alone.", "Only a few kinds of bond are examined in naming a mode's motion, so it may also stretch others.", "The lines are at their harmonic, transverse frequencies. Stability away from Γ wasn't calculated. Intensities are areas, averaged over directions and for a mole of the formula as it's written. A relative one has the largest as 100, and is null where symmetry forbids the line. Only the main shares of the kinetic energy are given.", "Harmonic stretches of bonds to H lie several per cent above the real ones.", "The remaining notes are on the crystal's structure and ground state.", "The gap in r²SCAN is typically 20 to 30% too narrow, by our tests."], "structure": {"cell": {"a": 4.915, "b": 7.229, "c": 7.417, "alpha": 64.48, "beta": 72.08, "gamma": 89.65}, "sites": [["Rb", "2i", 0.1151, 0.4226, 0.2714], ["C", "2i", 0.3817, 0.9154, 0.7825], ["O", "2i", 0.3362, 0.7252, 0.8359], ["N", "2i", 0.1853, 0.0505, 0.7544], ["N", "2i", 0.3093, 0.2421, 0.6971], ["N", "2i", 0.37, 0.9677, 0.2603], ["N", "2i", 0.4257, 0.7722, 0.3104], ["H", "2i", -0.0289, 0.0243, 0.7644]], "relaxed_in": "r²SCAN", "starting_structure": "a measured one from the Crystallography Open Database"}, "values": {"infrared_active_lines": 21, "strongest_line_cm-1": 2852, "its_intensity_km_per_mol": 3631, "total_intensity_km_per_mol": 5590, "highest_polar_longitudinal_frequency_cm-1": 2960, "lines": [{"frequency_cm-1": 42, "symmetry": "Ag", "relative_intensity": null, "raman_active": true, "kinetic_energy": "Rb 49%, N 36%"}, {"frequency_cm-1": 48, "symmetry": "Ag", "relative_intensity": null, "raman_active": true, "kinetic_energy": "Rb 65%, N 19%"}, {"frequency_cm-1": 68, "symmetry": "Ag", "relative_intensity": null, "raman_active": true, "kinetic_energy": "Rb 47%, N 34%"}, {"frequency_cm-1": 75, "symmetry": "Ag", "relative_intensity": null, "raman_active": true, "kinetic_energy": "N 53%, Rb 44%"}, {"frequency_cm-1": 80, "symmetry": "Au", "relative_intensity": 0, "raman_active": false, "kinetic_energy": "N 57%, Rb 40%"}, {"frequency_cm-1": 86, "symmetry": "Au", "relative_intensity": 0, "raman_active": false, "kinetic_energy": "N 50%, Rb 44%"}, {"frequency_cm-1": 90, "symmetry": "Ag", "relative_intensity": null, "raman_active": true, "kinetic_energy": "N 80%", "motion": "turns CHON₄ groups"}, {"frequency_cm-1": 106, "symmetry": "Ag", "relative_intensity": null, "raman_active": true, "kinetic_energy": "Rb 51%, N 28%"}, {"frequency_cm-1": 107, "symmetry": "Au", "relative_intensity": 1, "raman_active": false, "kinetic_energy": "Rb 48%, N 36%"}, {"frequency_cm-1": 117, "symmetry": "Ag", "relative_intensity": null, "raman_active": true, "kinetic_energy": "O 45%, Rb 22%, N 17%"}, {"frequency_cm-1": 126, "symmetry": "Au", "relative_intensity": 0, "raman_active": false, "kinetic_energy": "N 87%", "motion": "turns CHON₄ groups"}, {"frequency_cm-1": 143, "symmetry": "Au", "relative_intensity": 0, "raman_active": false, "kinetic_energy": "O 50%, N 34%", "motion": "turns CHON₄ groups"}, {"frequency_cm-1": 147, "symmetry": "Ag", "relative_intensity": null, "raman_active": true, "kinetic_energy": "O 47%, N 33%", "motion": "turns CHON₄ groups"}, {"frequency_cm-1": 150, "symmetry": "Au", "relative_intensity": 0, "raman_active": false, "kinetic_energy": "O 46%, N 37%", "motion": "turns CHON₄ groups"}, {"frequency_cm-1": 153, "symmetry": "Ag", "relative_intensity": null, "raman_active": true, "kinetic_energy": "N 98%", "motion": "turns CHON₄ groups"}, {"frequency_cm-1": 330, "symmetry": "Au", "relative_intensity": 0, "raman_active": false, "kinetic_energy": "N 64%, O 29%", "motion": "bends CHON₄ groups"}, {"frequency_cm-1": 343, "symmetry": "Ag", "relative_intensity": null, "raman_active": true, "kinetic_energy": "N 65%, O 28%", "motion": "bends CHON₄ groups"}, {"frequency_cm-1": 515, "symmetry": "Ag", "relative_intensity": null, "raman_active": true, "kinetic_energy": "N 45%, O 41%", "motion": "bends CHON₄ groups"}, {"frequency_cm-1": 516, "symmetry": "Au", "relative_intensity": 0, "raman_active": false, "kinetic_energy": "N 45%, O 41%", "motion": "bends CHON₄ groups"}, {"frequency_cm-1": 707, "symmetry": "Au", "relative_intensity": 0, "raman_active": false, "kinetic_energy": "N 90%", "motion": "bends CHON₄ groups"}, {"frequency_cm-1": 710, "symmetry": "Ag", "relative_intensity": null, "raman_active": true, "kinetic_energy": "N 93%", "motion": "bends CHON₄ groups"}, {"frequency_cm-1": 769, "symmetry": "Au", "relative_intensity": 0, "raman_active": false, "kinetic_energy": "C 64%, N 32%", "motion": "bends CHON₄ groups"}, {"frequency_cm-1": 774, "symmetry": "Ag", "relative_intensity": null, "raman_active": true, "kinetic_energy": "C 67%, N 29%", "motion": "bends CHON₄ groups"}, {"frequency_cm-1": 782, "symmetry": "Au", "relative_intensity": 0, "raman_active": false, "kinetic_energy": "O 51%, N 35%", "motion": "bends CHON₄ groups"}, {"frequency_cm-1": 783, "symmetry": "Ag", "relative_intensity": null, "raman_active": true, "kinetic_energy": "O 51%, N 35%", "motion": "bends CHON₄ groups"}, {"frequency_cm-1": 921, "symmetry": "Au", "relative_intensity": 4, "raman_active": false, "kinetic_energy": "H 89%", "motion": "bends CHON₄ groups"}, {"frequency_cm-1": 944, "symmetry": "Ag", "relative_intensity": null, "raman_active": true, "kinetic_energy": "H 89%", "motion": "bends CHON₄ groups"}, {"frequency_cm-1": 1000, "symmetry": "Ag", "relative_intensity": null, "raman_active": true, "kinetic_energy": "N 81%", "motion": "bends CHON₄ groups"}, {"frequency_cm-1": 1001, "symmetry": "Au", "relative_intensity": 0, "raman_active": false, "kinetic_energy": "N 82%", "motion": "bends CHON₄ groups"}, {"frequency_cm-1": 1067, "symmetry": "Au", "relative_intensity": 8, "raman_active": false, "kinetic_energy": "N 86%"}, {"frequency_cm-1": 1068, "symmetry": "Ag", "relative_intensity": null, "raman_active": true, "kinetic_energy": "N 85%"}, {"frequency_cm-1": 1114, "symmetry": "Ag", "relative_intensity": null, "raman_active": true, "kinetic_energy": "N 94%"}, {"frequency_cm-1": 1115, "symmetry": "Au", "relative_intensity": 0, "raman_active": false, "kinetic_energy": "N 93%"}, {"frequency_cm-1": 1176, "symmetry": "Au", "relative_intensity": 0, "raman_active": false, "kinetic_energy": "N 91%", "motion": "stretches N–N"}, {"frequency_cm-1": 1179, "symmetry": "Ag", "relative_intensity": null, "raman_active": true, "kinetic_energy": "N 90%", "motion": "stretches N–N"}, {"frequency_cm-1": 1287, "symmetry": "Au", "relative_intensity": 1, "raman_active": false, "kinetic_energy": "N 84%", "motion": "stretches N–N"}, {"frequency_cm-1": 1290, "symmetry": "Ag", "relative_intensity": null, "raman_active": true, "kinetic_energy": "N 86%", "motion": "stretches N–N"}, {"frequency_cm-1": 1313, "symmetry": "Ag", "relative_intensity": null, "raman_active": true, "kinetic_energy": "N 52%, C 46%", "motion": "stretches C–N antisymmetrically"}, {"frequency_cm-1": 1314, "symmetry": "Au", "relative_intensity": 2, "raman_active": false, "kinetic_energy": "N 53%, C 44%", "motion": "stretches C–N antisymmetrically"}, {"frequency_cm-1": 1518, "symmetry": "Au", "relative_intensity": 5, "raman_active": false, "kinetic_energy": "H 56%, C 17%, N 17%", "motion": "bends CHON₄ groups"}, {"frequency_cm-1": 1520, "symmetry": "Ag", "relative_intensity": null, "raman_active": true, "kinetic_energy": "H 57%, C 17%, N 16%", "motion": "bends CHON₄ groups"}, {"frequency_cm-1": 1688, "symmetry": "Au", "relative_intensity": 26, "raman_active": false, "kinetic_energy": "C 57%, H 19%", "motion": "stretches C–O"}, {"frequency_cm-1": 1690, "symmetry": "Ag", "relative_intensity": null, "raman_active": true, "kinetic_energy": "C 57%, H 18%", "motion": "stretches C–O"}, {"frequency_cm-1": 2852, "symmetry": "Au", "relative_intensity": 100, "raman_active": false, "kinetic_energy": "H 90%", "motion": "stretches N–H"}, {"frequency_cm-1": 2853, "symmetry": "Ag", "relative_intensity": null, "raman_active": true, "kinetic_energy": "H 90%", "motion": "stretches N–H"}]}, "ground_state": {"method": "r²SCAN", "program": "dft", "energy_above_hull_meV_per_atom": 208, "magnetic_order": "none"}, "notes_on_the_results": {"notes": ["The Born charges, as means over directions and each element's atoms, are 1.29 for Rb, 1.28 for C, −1.34 for O, −0.51 for N and 0.81 for H. A line's dipole needn't follow from the mean Born charges, since their principal values run from 0.31 to 2.85 for C, from −2.48 to −0.74 for O, from −1.48 to 0.69 for N and from 0.13 to 1.93 for H."]}, "run_times": {"this_property": ["r²SCAN DFPT Γ-point phonons, permittivity and Born charges with their ground state (16 atoms, 45 k-points, further k-points of its own for the field's response): 25 s on 16 vCPUs (Intel Xeon)."]}}